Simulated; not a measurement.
{"formula": "TmOI", "space_group": "P4/nmm", "property": "doping limits", "method": {"name": "r²SCAN+rVV10 supercells of the charged native defects, at one k-point, corrected for their size, and set against HSE06's band edges", "program": "VASP 6.6.1, with our DFT code for the band edges and the permittivity, and pydefect 0.10.1 for the correction", "known_error": "Where two crystals' limits differed by 0.75 eV or more, the one with the lower value had reached the higher measured carrier density in 26 of 26 p-type pairs, mostly against three oxides, and 36 of 47 n-type ones, and in wide gaps the limits can be too hopeful by 0.7 eV or more."}, "notes": ["The limits are from vacancies of Tm, O and I; interstitial Tm, O and I; the antisites O on Tm, I on O, I on Tm, Tm on O, Tm on I and O on I. Net charges are in brackets, with any spin. With its electrons paired, each is taken at its usual charges, or, if it has none, at growing charges of both signs, up to one that is too great for it, and beyond 4 only as far as its ions' full charges lead. Unpaired electrons are tried where one of those states has a level for them. A listed state needn't be the defect's stable one anywhere in the gap, and at a high charge may include carriers that the host traps beside it. The supercell has 48 atoms, and its images lie 10.9 Å apart. There, at one mean-value k-point, away from Γ, VASP relaxed 72 defect structures with PBEsol, and then, with r²SCAN+rVV10, each defect's best at each charge that it held. A relaxation stops, often at its first step in the second functional, once it is predicted to gain under 4 meV more in the first or 8 meV in the second, and that gain is counted. One that runs out of steps may have up to 50 meV left. The size correction (after Kumagai and Oba) uses a static permittivity of 5.8 to 15.6 by axis.", "A limit is the Fermi level at which the first of these native defects costs nothing, and says nothing of whether a dopant dissolves or is shallow. The growth may be as rich in I as the element is at 0 K, and isn't limited by the hot gas.", "The remaining notes are on the crystal's structure and ground state.", "Tm is calculated as trivalent, with its 4f electrons held in the core, so their moment and levels are left out. Its PAW file is pslibrary's, regenerated with an added f projector that was set by agreement with VASP.", "Tm's empty 4f level may really lie below the conduction band, and narrow the gap.", "The gap in r²SCAN+rVV10 is usually too narrow, unless a real 4f level lies inside it.", "With spin–orbit coupling a gap in r²SCAN+rVV10 is usually too narrow, so it needn't be nearer the real one than the gap without.", "The ground state's values with spin–orbit coupling are our DFT code's without it, plus the changes that VASP finds in r²SCAN, since our DFT code can't add it with our PAW files that hold 4f electrons in the core."], "caution": "Some of these results are doubtful; see the notes after them.", "values": {"host_band_gap_eV": 4.27, "p_type_limit_above_valence_band_eV": -0.18, "n_type_limit_below_conduction_band_eV": -0.41, "growth_for_these_limits": "the best for each doping", "are_only_lower_bounds": true}, "structure": {"origin_choice": 2, "cell": {"a": 3.85, "c": 9.156}, "sites": [["Tm", "2c", 0.25, 0.25, 0.1155], ["O", "2a", 0.75, 0.25, 0], ["I", "2c", 0.25, 0.25, 0.6786]], "relaxed_in": "r²SCAN+rVV10", "starting_structure": "a measured one from the Crystallography Open Database"}, "ground_state": {"method": "r²SCAN+rVV10", "program": "our DFT code", "energy_above_hull_meV_per_atom": 0, "magnetic_order_without_4f_moments": "none"}, "notes_on_the_results": {"notes": ["Aligned by the mean electrostatic potential, HSE06's valence-band top lies 0.34 eV below r²SCAN+rVV10's, and its conduction-band bottom 0.23 eV above r²SCAN+rVV10's, whose gap is 3.70 eV with the supercell's settings. These values leave out spin–orbit coupling, which narrows the ground state's gap by 0.22 eV. The 4f electrons of Tm are held in the core, so any band edge, level or trapping that they would bring is left out. The chemical potentials are bounded by the crystal's competing phases, calculated in our DFT code with r²SCAN+rVV10 at 0 K, and by O₂ at 1000 K and 1 bar, with free energies from CODATA and the NIST-JANAF tables. Any lower form of its own formula is ignored.", "p-type limit: −0.18 eV, counted from the valence-band top into the gap, and so inside the band. Only with the Fermi level there would the I vacancy (+) cost nothing. In a gap this wide, the error in that edge leaves it open whether p-type doping is hindered. This is in the growth that favours p-type doping most, with chemical potentials, counted from the elements at 0 K, of −7.50 eV for Tm, −1.79 eV for O and 0.00 eV for I, in equilibrium with elemental I and solid Tm₂O₃ from the Materials Project.", "In that growth, with the Fermi level at the valence-band top, the formation energies, in the order in which the donors would pin it, are 0.18 eV for the I vacancy (+), 2.62 eV for Tm on I (4+), 1.60 eV for the O vacancy (2+), 1.77 eV for I on Tm (2+), 3.49 eV for interstitial Tm (3+), 4.17 eV for Tm on I (3+, spin 1/2), 1.44 eV for interstitial I (+), 3.61 eV for I on O (2+, spin 1/2), 9.51 eV for Tm on O (4+, spin 1/2), 5.03 eV for interstitial Tm (2+, spin 1/2), 2.85 eV for I on Tm (+, spin 1/2), 3.01 eV for the O vacancy (+, spin 1/2), 6.62 eV for Tm on I (2+), 10.80 eV for Tm on O (3+), 6.24 eV for I on O (+), 13.06 eV for Tm on O (2+, spin 1/2), 9.43 eV for Tm on I (+, spin 1/2) and 15.35 eV for Tm on O (+, spin 1). For Tm on O (5+) there is only a rough estimate from PBEsol, by which it would pin the Fermi level later. Around the I vacancy (+), its 5 nearest Tm (at first 3.31 to 4.00 Å away) move about 0.05 Å outwards, its 4 nearest O (at first 3.52 Å away) move about 0.05 Å inwards, and its 4 nearest I (at first 3.85 Å away) move about 0.3 Å inwards.", "n-type limit: −0.41 eV, counted from the conduction-band bottom into the gap, and so inside the band. Only with the Fermi level there would the Tm vacancy (3−) cost nothing. In a gap this wide, the error in that edge leaves it open whether n-type doping is hindered. This is in the growth that favours n-type doping most, with chemical potentials, counted from the elements at 0 K, of 0.00 eV for Tm, −7.16 eV for O and −2.13 eV for I, in equilibrium with elemental Tm and solid TmI₃ (structure by analogy).", "In that growth, with the Fermi level at the conduction-band bottom, the formation energies, in the order in which the acceptors would pin it, are 1.23 eV for the Tm vacancy (3−), 0.93 eV for the I vacancy (−), 4.77 eV for Tm on I (4−), 5.11 eV for I on Tm (4−), 3.17 eV for Tm on I (2−), 3.24 eV for interstitial O (2−), 7.43 eV for O on Tm (4−, spin 1/2), 3.98 eV for interstitial I (2−, spin 1/2), 6.24 eV for I on Tm (3−, spin 1/2), 2.40 eV for O on I (−), 2.63 eV for Tm on I (−, spin 3/2), 8.75 eV for O on Tm (3−), 3.75 eV for interstitial I (−), 7.76 eV for I on Tm (2−), 4.92 eV for interstitial O (−, spin 1/2), 5.73 eV for Tm on O (−, spin 1), 12.00 eV for O on Tm (2−, spin 1/2), 10.46 eV for I on Tm (−, spin 1/2) and 15.83 eV for O on Tm (−). Where a defect costs more at a greater charge, by these energies it never takes that charge with the Fermi level in the gap. For O on Tm (5−) there is only a rough estimate from PBEsol, by which it would pin the Fermi level later. Around the Tm vacancy (3−), its 4 nearest O (at first 2.20 Å away) move about 0.2 Å outwards.", "HSE06 often falls short in a gap this wide. DD-RSH-CAM, a hybrid whose exact exchange follows the crystal's screening in r²SCAN, puts the band edges 5.0 eV apart, by our DFT code and without spin–orbit coupling. In oxides that is often 0.5 eV or more too wide. With its edges in place of HSE06's, the same defects would give a p-type limit of 0.25 eV and an n-type limit of −0.13 eV. In our tests on four oxides and nitrides, published n-type limits lay within about 0.2 eV of DD-RSH-CAM's, and three p-type ones between the two hybrids'.", "O on Tm (+), I on Tm (4+) and I on Tm (3+) are left out, since each doesn't hold that charge here, and takes electrons from the valence band or from distant atoms. Tm on O (3−) and Tm on I (3−) are left out, since each doesn't hold that charge here, and gives electrons to the conduction band or to distant atoms. Whether a defect holds a charge was tested only in PBEsol or r²SCAN, so a state that is left out might be held with the Fermi level between r²SCAN's band edge and HSE06's. Both limits lie beyond r²SCAN's own band edges, so such a state could pin the Fermi level sooner. A hole or an electron in a wide orbital that is made of a band's own states is taken to move with that band's edge from r²SCAN to HSE06. The formation energies above include that change, which is 0.23 eV for interstitial I (2−, spin 1/2), 0.34 eV for O on Tm (2−, spin 1/2), 0.46 eV for Tm on I (2−), 1.38 eV for Tm on I (4−) and 0.23 eV for Tm on I (−, spin 3/2).", "A self-trapped hole in the perfect crystal, which isn't counted here, costs nothing with the Fermi level perhaps 0.25 eV above the valence-band top, so by this method it pins the Fermi level there first.", "The remaining notes are on the crystal's structure and ground state.", "Learned potentials relaxed some other structures of this formula and put them higher, and DFT didn't calculate them, so one may still be lower.", "The ground state's band edges weren't searched for again with spin–orbit coupling, so its gap with that may be too wide."]}, "run_times": {"this_property": ["Our DFT code, r²SCAN single point, 2 runs (6 atoms): 8 s (294 k-points) and 10 s (72 k-points) on 4 vCPUs (Intel Xeon).", "Our DFT code, r²SCAN single point with band energies, 3 runs (6 atoms): from 6 s (72 k-points, bands at 13 k-points) to 8 s (72 k-points, bands at 65 k-points) on 4 vCPUs (Intel Xeon), summing to 20 s.", "Our DFT code, HSE06 single point with band energies (6 atoms, 36 k-points, bands at 1 k-point): 10 s on 16 vCPUs (AMD EPYC).", "Our DFT code, r²SCAN DFPT Γ-point phonons, permittivity and Born charges with their ground state (6 atoms, 72 k-points, 480-point k-mesh for the field's response in a reduced basis, 1,536-point k-mesh for the sum of the electric susceptibility): 11 min on 4 vCPUs (Intel Xeon).", "pydefect, finite-size charge corrections, 113 runs: 1 to 4 s each on 4 vCPUs, summing to 3.8 min.", "Our DFT code, r²SCAN DFPT permittivity and Born charges with their ground state (6 atoms, 72 k-points, 480-point k-mesh for the field's response in a reduced basis, 1,536-point k-mesh for the sum of the electric susceptibility): 4.3 min on 4 vCPUs (AMD EPYC).", "Our DFT code, RPA@r²SCAN dielectric matrix at one q-point with its ground state (6 atoms, 4 k-points, 1,218 empty bands, 150 eV screening cutoff): 18 s on 16 vCPUs (Intel Xeon).", "Our DFT code, DD-RSH-CAM single point (6 atoms, 36 k-points): 13 s on 16 vCPUs (Intel Xeon).", "Our DFT code, DD-RSH-CAM's screened stand-in single point with band energies (6 atoms, 36 k-points, bands at 1 k-point): 17 s on 16 vCPUs (Intel Xeon).", "Its runs, timed or not, include those on the perfect crystal, and any on an element, but not those behind its hull of competing phases."]}}